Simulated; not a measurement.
{"formula": "Sc4MgRu3", "space_group": "P4/mmm", "property": "relaxed structure and formation energy", "method": {"name": "r²SCAN", "program": "dft", "known_error": "On alloys and other crystals with few anions or none in our tests, it missed measured formation enthalpies by 0.05 eV per atom and volumes by 1.5% on average. Its competing phases and elements may have used one too. Put on one zero, their energies agreed within 0.13 meV per atom in nine of ten, but about one magnetic run in fifty ended in another state."}, "notes": ["A learned potential took the relaxation's first steps, and DFT finished it. No distortion of lower symmetry was looked for, except any that an order of spins or orbitals brings, so the crystal may be unstable against one.", "The hull is built from a list of measured and predicted phases of these elements, in the same method. Most of those were relaxed by a learned potential and then loosely by DFT, which in a few left the potential's cell as it was.", "In our tests the cohesive energies of 22 transition metals missed by 0.4 eV per atom on average, and a compound carries its elements' errors in proportion.", "The states at the Fermi level are averaged over about 0.1 eV.", "A label such as Sc1 counts that element's sites, in the structure's order.", "The formation energy is relative to hcp Sc (ferromagnetic in r²SCAN, unlike the real metal; the moments lower that metal by about 40 meV per Sc atom), hcp Mg and hcp Ru.", "Our list of phases has no other structure of this formula, so none was compared."], "values": {"formation_energy_eV_per_atom": -0.513, "energy_above_hull_meV_per_atom": 0, "cohesive_energy_eV_per_atom": 5.1, "band_gap_eV": 0.0, "states_at_fermi_level_per_eV_per_atom": 0.68, "unenhanced_sommerfeld_coefficient_mJ_per_K2_per_mol_of_atoms": 1.61, "density_g_per_cm3": 5.78, "volume_Å3_per_atom": 18.23, "magnetic_order": "none", "dimensions_of_bonding": 3, "is_polar": false, "nearest_neighbours_Å": {"Sc–Ru": 2.69, "Mg–Mg": 3.23}, "neighbours": {"Sc1": "4 Ru at 2.69 Å, 5 Sc (1 at 3.09 and 4 at 3.23 Å) and 4 Mg at 3.27 Å", "Sc2": "8 Ru (4 at 2.77 and 4 at 2.83 Å) and 6 Sc (1 at 3.09, 1 at 3.14 and 4 at 3.23 Å)", "Mg": "4 Mg at 3.23 Å and 8 Sc at 3.27 Å", "Ru1": "8 Sc at 2.77 Å and 6 Ru (4 at 3.23 and 2 at 3.24 Å)", "Ru2": "8 Sc (4 at 2.69 and 4 at 2.83 Å) and 5 Ru (4 at 3.23 and 1 at 3.24 Å)"}, "shortest_distances_of_other_pairs_Å": {"Mg–Ru": 3.75}, "lowest_mixture_of_other_formulas": [{"formula": "Sc5MgRu4", "space_group": "P4/mmm", "share_of_atoms": 0.625, "formation_energy_eV_per_atom": -0.521, "structure_is_from": "OQMD"}, {"formula": "Sc3MgRu2", "space_group": "P4/mmm", "share_of_atoms": 0.375, "formation_energy_eV_per_atom": -0.491, "structure_is_from": "the Materials Project"}], "energy_above_that_mixture_meV_per_atom": -3}, "structure": {"cell": {"a": 3.229, "c": 13.993}, "sites": [["Sc", "2g", 0, 0, 0.1669], ["Sc", "2g", 0, 0, 0.3878], ["Mg", "1c", 0.5, 0.5, 0], ["Ru", "1d", 0.5, 0.5, 0.5], ["Ru", "2h", 0.5, 0.5, 0.2683]], "relaxed_in": "r²SCAN", "before_relaxation": {"source": "a guess, made by putting other elements into another crystal's structure, and relaxing or resizing it with learned potentials", "space_group": "P4/mmm", "cell": {"a": 3.24, "c": 13.95}, "sites": [["Sc", "2g", 0, 0, 0.1664], ["Sc", "2g", 0, 0, 0.3884], ["Mg", "1c", 0.5, 0.5, 0], ["Ru", "1d", 0.5, 0.5, 0.5], ["Ru", "2h", 0.5, 0.5, 0.2669]]}}, "notes_on_the_results": {"notes": ["The relaxed crystal is itself among the listed phases, one built by analogy with a form of Sc₄MgCd₃.", "No lower state came from starting with parallel spins."]}, "run_times": {"relaxation_and_ground_state": ["The learned potential PET-MAD, first guess at the structure, which DFT may not use (8 atoms): 7 s on 4 vCPUs (AMD EPYC).", "r²SCAN single point, 5 runs (8 atoms): from 8 s (256 k-points, light settings) to 15 s (676 k-points) on 4 vCPUs (AMD EPYC), summing to 61 s.", "r²SCAN relaxation (8 atoms, 256 k-points, 6 steps): 28 s on 4 vCPUs (AMD EPYC).", "r²SCAN single point with band energies (8 atoms, 288 k-points, bands at 162 k-points): 21 s on 4 vCPUs (AMD EPYC).", "Together these used 7.8 vCPU-minutes."]}}